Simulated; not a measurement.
{"formula": "Hg3SbI3", "space_group": "Pm", "property": "spin–orbit splittings at the band edges", "method": {"name": "r²SCAN with spin–orbit coupling", "program": "dft", "known_error": "In our tests on 11 semiconductors with no atom heavier than tellurium, r²SCAN's split-off energies were typically 5% under the measured ones (in Carrier and Wei, arXiv:cond-mat/0403409), while its gaps are usually too narrow, and its spin splittings have had only one test against measurement (Sakano et al., arXiv:1205.3005)."}, "notes": ["The bands, and so the gap, were made self-consistent with spin–orbit coupling, with no atom moved.", "Coordinates of k are in the reciprocal axes of the conventional cell."], "caution": "The crystal's structure or ground state is in some doubt; see the notes after the results.", "values": {"r²SCAN_gap_without_the_coupling_eV": 0.68, "r²SCAN_gap_with_the_coupling_eV": 0.63, "valence_top_at": "near k = (0.02, 0, 0)", "conduction_bottom_at": "near k = (0.03, 0, 0.01)", "valence_spin_splitting_meV": 9, "valence_spin_splitting_coefficient_α_eV_Å": 0.92, "conduction_spin_splitting_meV": 25, "conduction_spin_splitting_coefficient_α_eV_Å": 0.89}, "structure": {"cell": {"a": 7.464, "b": 4.922, "c": 7.295, "beta": 102.15}, "sites": [["Hg", "1a", 0, 0, 0], ["Hg", "1a", 0.4516, 0, 0.8821], ["Hg", "1b", 0.6813, 0.5, 0.3278], ["Sb", "1a", 0.7242, 0, 0.1841], ["I", "1a", 0.1105, 0, 0.649], ["I", "1b", 0.2361, 0.5, 0.1675], ["I", "1b", 0.6461, 0.5, 0.709]], "relaxed_in": "r²SCAN+rVV10", "starting_structure": "a calculated one from the Alexandria database"}, "ground_state": {"method": "r²SCAN+rVV10", "program": "dft", "energy_above_hull_meV_per_atom": 39, "magnetic_order": "none"}, "notes_on_the_results": {"notes": ["Without the coupling, neither edge is a threefold level that lies clear of the other bands, so no split-off energy is given.", "Spins at the valence edge: the band's two branches lie 9.0 meV apart. The edge lies 0.015 Å⁻¹ from Γ, where time reversal makes them meet, and 2.3 meV higher than the band there. Near Γ they part by 2αk, with a linear coefficient α of 0.92 eV Å along [0 1 0], 0.16 along [3 0 −2], and next to nothing at right angles to both. The edge's offset is partly in a direction with less splitting, and parts the levels only as 0.005 Å⁻¹ would at the largest α. The spins keep mostly to one axis, along [2 0 3]. Their component along it makes up 98% of their squared length, with each direction of k weighted by its splitting squared. Rashba's pattern makes up 49% of the spins' squared length, with the same weights.", "Spins at the conduction edge: the band's two branches lie 25 meV apart. The edge lies 0.030 Å⁻¹ from Γ, where time reversal makes them meet, and 7.6 meV lower than the band there. Near Γ they part by 2αk, with a linear coefficient α of 0.89 eV Å along [0 1 0], 0.44 along [3 0 1], and next to nothing at right angles to both. The edge's offset is partly in a direction with less splitting, and parts the levels only as 0.015 Å⁻¹ would at the largest α. The spins turn the opposite way to k as k goes round the point, in Dresselhaus's pattern. Their component along any one axis makes up at most 80% of their squared length, with each direction of k weighted by its splitting squared. Rashba's pattern makes up 14% of the spins' squared length, with the same weights.", "The remaining notes are on the crystal's structure and ground state.", "The crystal's relaxation moved far from the starting structure.", "At its size, the gap in r²SCAN+rVV10 is typically 20 to 40% too narrow, by our tests, and can be under half the real one."]}, "run_times": {"this_property": ["r²SCAN single point, 2 runs (7 atoms): 16 s (36 k-points) and 43 s (150 k-points) on 4 vCPUs (Intel Xeon).", "r²SCAN single point with band energies (7 atoms, 100 k-points, bands at 161 k-points): 15 s on 16 vCPUs (AMD EPYC).", "r²SCAN single point with band energies, 3 runs (7 atoms, 100 k-points): from 21 s (bands at 10 k-points) to 25 s (bands at 6 k-points) on 4 vCPUs (Intel Xeon), summing to 68 s.", "r²SCAN+SOC single point with band energies (7 atoms, 54 k-points, with a search for the band edges over many further k-points): 39 s on 16 vCPUs (AMD EPYC).", "Together these used 23 vCPU-minutes."]}}